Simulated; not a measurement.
{"formula": "LuVO4", "space_group": "I4_1/a", "property": "point defect", "of": {"defect": "Mg on Lu's site"}, "method": {"name": "r²SCAN supercell at one k-point, searched from several starting structures in PBEsol, relaxed in VASP, given its energies by single points in our DFT code, corrected for its size, and set against HSE06's band edges", "program": "VASP 6.6.1 for the supercells' structures, with our DFT code for their energies, our DFT code for the band edges and the permittivity, and pydefect 0.10.1 for the correction", "known_error": "Twenty-four acceptors' levels were 0.26 eV from measured ones on average, and mostly too deep; formation energies were 0.5 eV off for Schottky and Frenkel pairs, nearly all in halides, and a like calculation of neutral oxygen vacancies was 0.8 eV off. All those tests but the oxygen vacancies' had VASP's energies for the supercells, and not our DFT code's. The cells weren't relaxed again in our DFT code, which would usually change the energies only slightly."}, "notes": ["Charges from +1 to −1 were calculated, in a supercell of 60 atoms whose images lie 9.6 Å apart. There, at one mean-value k-point, away from Γ, VASP relaxed nine defect structures with PBEsol, and then, with r²SCAN, the best at each charge that the defect held. A relaxation stops, often at its first step in the second functional, once it is predicted to gain under 4 meV more in the first or 8 meV in the second, and that gain is counted. One that runs out of steps may have up to 50 meV left. The size correction (after Kumagai and Oba) uses a static permittivity of 12.2 to 17.7 by axis.", "This Mg has no valence electron left to give once the defect's charge is −1, so at +1 the further holes are on the host's atoms. Only the nearest neighbours are listed, so longer bonds may be left out. In such a compound of V, HSE06's gap may be too wide as well as too narrow, and the levels' depths err with it. The edges' error also passes into the formation energies of charged states, and of those with a shallow or localised carrier.", "The remaining notes are on the crystal's structure and ground state.", "A real form can lie above another if it is made at high pressure or temperature. DFT can also misrank two forms, as r²SCAN puts rutile above anatase, and hcp Co above bcc.", "In our tests on thirteen oxides of pentavalent V, the gap in r²SCAN was from 13% narrower than the measured one to 30% wider, and more often wider."], "structure": {"origin_choice": 2, "cell": {"a": 4.97, "c": 10.991}, "sites": [["Lu", "4a", 0, 0.25, 0.125], ["V", "4b", 0, 0.25, 0.625], ["O", "16f", 0.1502, 0.006, 0.2938]], "relaxed_in": "r²SCAN", "starting_structure": "a calculated one from the Materials Project"}, "values": {"host_band_gap_eV": 4.17, "stable_charges": [1, -1], "transition_levels": [{"charges": "+1/-1", "above_valence_band_eV": 0.91, "below_conduction_band_eV": 3.26}], "formation_energy_with_fermi_level_at_valence_band_top_eV": {"+1": null, "-1": 3.28}, "formation_energy_with_fermi_level_in_mid_gap_eV": 1.19, "growth_for_these_energies": {"favours_the_defect": "most", "chemical_potentials_from_elements_at_0_K_eV": {"Mg": -5.53, "Lu": -9.04}, "in_equilibrium_with": ["O₂ gas at 1000 K and 1 bar", "solid Mg₂V₂O₇ from the Materials Project"]}}, "ground_state": {"method": "r²SCAN", "program": "our DFT code", "energy_above_hull_meV_per_atom": 21, "magnetic_order": "none"}, "notes_on_the_results": {"notes": ["Aligned by the mean electrostatic potential, HSE06's valence-band top lies 0.71 eV below r²SCAN's, and its conduction-band bottom 0.56 eV above r²SCAN's, whose gap is 2.91 eV with the supercell's settings. Unless it is said below, a deep level stays put while those edges move, so its depth changes by that edge's shift.", "The formation energies and levels are from single points in our DFT code with r²SCAN, at the same k-point, on the structures that VASP relaxed: the perfect cell's and the defect's at charges of +1 and −1, and also as the trapped hole distorts it. The elements' energies are our DFT code's too, as the chemical potentials are. The structures, the spins, the orbitals that decide which states count and the relaxation that follows a capture are VASP's. So are r²SCAN's own gap and band edges above.", "The level (+1/−1) takes more than one electron at once (negative U), and there the charge 0 lies 0.27 eV higher with its hole self-trapped (and its self-interaction taken out).", "At a charge of −1, it has 8 O at 2.26 to 2.36 Å, where Lu had 8 O at 2.30 to 2.34 Å. At a charge of +1, it has 8 O at 2.11 to 2.52 Å, where Lu had 8 O at 2.30 to 2.34 Å, and lies 0.3 Å off the site, and one O atom has moved 0.9 Å off its site, and two O have formed a bond of 1.49 Å.", "The following capture's numbers are only for information, and aren't settled, since one of its two states is never stable. At a charge of 0 the defect can capture an electron from the conduction-band bottom, which frees 3.54 eV. The atoms then move, by 2.1 amu^½ Å in mass-weighted distance, and give 0.87 eV to phonons, so the emission peaks at 2.67 eV. Of that relaxation, 0.28 eV is the correction for the cell's size, mostly for the ions' polarisation beyond it. The motion and its forces are only those within the cell. By the forces that set off that motion, the phonons' mean energy is 71 meV, and so the Huang–Rhys factor is 12. That makes the band 0.58 eV wide at half its height in the cold, and 0.62 eV at 300 K. The two states' parabolas cross 2.1 eV up, which is the classical barrier to capture without light. Any error in HSE06's gap passes into these energies. This capture is at the level (0/−1), 0.64 eV above the valence-band top and 3.54 eV below the conduction-band bottom. That isn't among the levels above, since the state at a charge of 0 misses being stable by 0.27 eV where it comes nearest. In that state the hole traps itself. 53% of its orbital is on one O, with 20% in all on two more O nearby. The first O's bond to V, of 1.72 Å, lengthens by 0.13 Å, its bond to Mg, of 2.26 Å, hardly changes, and its bond to Lu, of 2.33 Å, lengthens by 0.05 Å.", "With the Fermi level at the valence-band top, the formation energy is 2.64 eV at a charge of 0. By these runs that charge is never stable.", "O₂ is taken as no richer than at 1000 K and 1 bar, and all else is at 0 K. With the Fermi level less than 0.90 eV below the conduction-band bottom its energy is below zero, so it would form until it had pushed the Fermi level back.", "With two or more holes, this defect may have a lower structure than the search found, since two O atoms can then bond, and not every pair was tried. So the values that this is likeliest to change aren't given, and the others are for the structures that were found.", "The remaining notes are on the crystal's structure and ground state.", "The crystal's relaxation began in space group C2/c with 12 atoms in the primitive cell, and ended within 0.03 Å of the higher symmetry of space group I4_1/a.", "The crystal lies 21 meV per atom above another structure of this formula, a measured one (COD 9013518) in space group I4_1/amd."]}, "run_times": {"this_property": ["Our DFT code, r²SCAN single point, 5 runs: from 6 s (12 atoms, 75 k-points) to 47 s (60 atoms, 1 k-point, charged cell) on 4 vCPUs, summing to 2.1 min.", "Our DFT code, HSE06 single point with band energies (12 atoms, 75 k-points, bands at 2 k-points): 39 s on 16 vCPUs (AMD EPYC).", "Our DFT code, r²SCAN single point with band energies, 2 runs (12 atoms, 128 k-points): 9 s (bands at 4 k-points) and 10 s (bands at 15 k-points) on 4 vCPUs.", "Our DFT code, r²SCAN DFPT Γ-point phonons, permittivity and Born charges with their ground state (12 atoms, 128 k-points, further k-points of its own for the field's response): 24 s on 16 vCPUs (AMD EPYC).", "pydefect, finite-size charge corrections, 16 runs: 2 to 3 s each on 4 vCPUs, summing to 33 s.", "Its runs, timed or not, include those on the perfect crystal, and any on an element, but not those behind its hull of competing phases."]}}